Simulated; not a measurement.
{"formula": "SrAg5Sn7", "space_group": "Imm2", "property": "Bader charges", "method": {"name": "r²SCAN, with Bader's analysis of the density", "program": "our DFT code", "known_error": "In our tests on over 100 crystals, our DFT code's and VASP's mean charges of an element differed by 0.01 e in the median, and by about 0.3 e at most, in perchlorates, where our DFT code's match a calculation with all the electrons."}, "notes": ["Sites are numbered by element in the order of the structure's list, and are given only where an element's atoms differ by 0.05 e or more.", "A Bader charge is not an oxidation state: in a salt it's usually smaller, and in an alloy it also counts how the atoms share the space.", "Our own script averages the atoms' charges, and gives any maximum of the density on a bond between two like atoms of a non-metal or metalloid to those atoms.", "Electrons between the atoms, as in an electride, count as an atom's unless the density has a maximum there.", "The values leave out spin–orbit coupling.", "The remaining notes are on the crystal's structure and ground state.", "r²SCAN puts grey tin, the reference for Sn, about 0.1 eV per atom too far below white tin, the metal (against the real difference in Mehl et al., arXiv:2010.07168). So a metal's formation energy can be about 0.1 eV too high for each Sn atom, as our fit to measured intermetallics also finds, with a wide scatter. That changes its energy above the hull only where elemental Sn is a competing phase."], "structure": {"cell": {"a": 5.842, "b": 10.96, "c": 9.735}, "sites": [["Sr", "2a", 0, 0, 0], ["Ag", "2b", 0, 0.5, 0.2589], ["Ag", "8e", 0.247, 0.2326, 0.7443], ["Sn", "2a", 0, 0, 0.3507], ["Sn", "2a", 0, 0, 0.6515], ["Sn", "2b", 0, 0.5, 0.7369], ["Sn", "4d", 0, 0.3132, 0.4921], ["Sn", "4d", 0, 0.3314, -0.0045]], "relaxed_in": "r²SCAN", "starting_structure": "a calculated one from the Alexandria database"}, "values": {"mean_charges_e": {"Sr": 1.38, "Ag": -0.22, "Sn": -0.04}, "charges_of_unlike_sites_e": {"Sn1": -0.08, "Sn2": 0.0, "Sn3": -0.04, "Sn4": -0.15, "Sn5": 0.06}, "mean_basin_volumes_Å3": {"Sr": 20.6, "Ag": 20.7, "Sn": 26.8}}, "ground_state": {"method": "r²SCAN", "program": "our DFT code", "energy_above_hull_meV_per_atom": 128, "magnetic_order": "none"}, "run_times": {"this_property": ["Our DFT code, r²SCAN single point with Bader charges (13 atoms, 320 k-points): 36 s on 16 vCPUs (Intel Xeon)."]}}